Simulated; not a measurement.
{"formula": "IrAu2Sn6", "space_group": "Immm", "property": "Mössbauer parameters", "of": {"nucleus": "119Sn"}, "method": {"name": "r²SCAN", "program": "dft", "known_error": "In our tests its isomer shifts missed 27 measured ones by 0.12 mm/s on average, and its splittings were typically a quarter off, and too large for tin(II)."}, "notes": ["The parameters are for atoms at rest. Velocities are for the γ ray of 23.87 keV. The splitting has the sign of eQVzz, for the excited level's tabulated quadrupole moment Q of −132 mb (Stone, IAEA, INDC(NDS)-0833, 2021). A site's number counts its element's sites in the structure's order.", "The isomer shift is against CaSnO₃ or SnO₂, from the density at the nucleus by a straight line that is fitted to the measured shifts of 27 sites. How well it ranks similar crystals hasn't been tested.", "Spin–orbit coupling is left out, which can move the gradients at and beside Ir, Au and Sn. In our tests it moved some heavy elements' by next to nothing, and Bi's in Bi₂Se₃ by over half.", "The remaining notes are on the crystal's structure and ground state.", "r²SCAN puts grey tin, the reference for Sn, about 0.1 eV per atom too far below white tin, the metal (against the real difference in Mehl et al., arXiv:2010.07168). So a metal's formation energy can be about 0.1 eV too high for each Sn atom, as our fit to measured intermetallics also finds, with a wide scatter. That changes its energy above the hull only where elemental Sn is a competing phase."], "structure": {"cell": {"a": 4.668, "b": 6.639, "c": 13.852}, "sites": [["Ir", "2a", 0, 0, 0], ["Au", "4i", 0, 0, 0.3367], ["Sn", "4h", 0, 0.2656, 0.5], ["Sn", "8l", 0, 0.2452, 0.1622]], "relaxed_in": "r²SCAN", "starting_structure": "a calculated one from the Alexandria database"}, "values": {"sites": {"Sn1": {"isomer_shift_mm_per_s": 2.14, "quadrupole_splitting_mm_per_s": 0.79, "Vzz_1e21_V_per_m2": -8.73, "asymmetry": 0.78, "Vzz_axis": "along a"}, "Sn2": {"isomer_shift_mm_per_s": 2.4, "quadrupole_splitting_mm_per_s": 0.94, "Vzz_1e21_V_per_m2": -11.3, "asymmetry": 0.04, "Vzz_axis": "towards a neighbouring Ir"}}, "mean_isomer_shift_mm_per_s": 2.32}, "ground_state": {"method": "r²SCAN", "program": "dft", "energy_above_hull_meV_per_atom": 45, "magnetic_order": "none"}, "notes_on_the_results": {"notes": ["By Löwdin's projections, Sn1's valence shell holds 1.51 s and 2.55 p electrons, of which the p orbital along the axis of Vzz holds 0.88 electrons, and the two across it 0.84 each on average; Sn2's valence shell holds 1.59 s and 2.52 p electrons, of which the p orbital along the axis of Vzz holds 0.88 electrons, and the two across it 0.82 each on average. These counts move charge from anions to cations, so they compare only between sites with like neighbours, and to about 0.03 electron. In our tests an imbalance of under 0.2 electron followed the gradient poorly. In a few test crystals an s electron was worth about +3.6 mm/s of shift, and a p electron −0.4."]}, "run_times": {"this_property": ["r²SCAN single point with electric field gradients, 2 runs (9 atoms): 16 s (960 k-points) and 20 s (2,000 k-points) on 16 vCPUs (AMD EPYC).", "r²SCAN single point (9 atoms, 432 k-points): 36 s on 4 vCPUs (AMD EPYC).", "Together these used 12 vCPU-minutes."]}}